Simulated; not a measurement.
{"formula": "KCu2VCl8", "space_group": "P-1", "property": "band gap", "method": {"name": "HSE06, without phonons or spin–orbit coupling", "program": "dft", "known_error": "In our tests on 44 magnetic insulators of 3d metals, HSE06 missed the measured gap, mostly an edge of absorption, by 0.7 eV on average, and was usually too wide."}, "notes": ["Whether the gap is direct is judged in the zone of the magnetic cell, which is twice as large as the crystal's primitive cell and folds its bands.", "HSE06 can hold up moments and open a false gap in a compound that is really a metal, as many with one d electron or a mixed valence are.", "The remaining notes are on the crystal's structure and ground state.", "r²SCAN binds monovalent Cu in halides too weakly against divalent Cu and the metal, by 0.3 to 0.5 eV for each Cu atom in our tests against measurement. So it makes the real CuCl, CuBr and CuI unstable, and halides with less Cu too stable.", "r²SCAN+rVV10 can choose the wrong magnetic order, or give one to a crystal that really has none."], "structure": {"cell": {"a": 5.932, "b": 6.391, "c": 8.089, "alpha": 72.06, "beta": 80.49, "gamma": 84.23}, "sites": [["K", "1a", 0, 0, 0], ["Cu", "2i", 0.4754, 0.5257, 0.8099], ["V", "1g", 0, 0.5, 0.5], ["Cl", "2i", 0.0834, 0.5129, 0.7743], ["Cl", "2i", 0.1605, 0.8234, 0.3688], ["Cl", "2i", 0.3521, 0.3053, 0.4586], ["Cl", "2i", 0.5069, 0.7718, 0.9581]], "relaxed_in": "r²SCAN+rVV10", "starting_structure": "a calculated one from the Alexandria database"}, "values": {"band_gap_eV": 0.76, "gap_type": "indirect", "least_direct_gap_eV": 0.86}, "ground_state": {"method": "r²SCAN+rVV10", "program": "dft", "energy_above_hull_meV_per_atom": 59, "band_gap_eV": 0.2, "magnetic_order": "antiferromagnetic"}, "run_times": {"this_property": ["HSE06 single point with band energies, 3 runs (24 atoms, 18 k-points, bands at 7 k-points, spin-polarised): 85 s to 3.1 min each on 32 vCPUs (Intel Xeon), summing to 6.6 min.", "PBEsol+U single point, 6 runs (24 atoms, 6 k-points, spin-polarised): 17 to 42 s each on 4 vCPUs (Intel Xeon), summing to 3.4 min.", "PBEsol+U search for the lowest filling of the orbitals (24 atoms, 6 k-points, spin-polarised, light settings): 8.0 min on 4 vCPUs (Intel Xeon).", "Together these used 4.3 vCPU-hours."]}}